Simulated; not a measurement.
{"film": "amorphous Ga–Sn–Zn oxide (Ga:Sn:Zn = 1:2:4)", "defect": "one added H", "series": "Added H atoms in amorphous Ga–Sn–Zn oxide (Ga:Sn:Zn = 1:2:4), from site to site", "method": "Plane-wave PAW DFT in our DFT code, at the one k-point (¼, ¼, ¼) and at the film's own fixed lattice. r²SCAN found the structures, with the middle of a smooth cutoff at 330 eV in the searches and then at 540 eV. HSE06, DD-PBE0 and HISS are single points at those structures, at 510 eV. DD-PBE0 has 1/ε∞ = 0.275 of exact exchange, by the film's calculated ε∞, and HISS is a double range-separated hybrid. An even number of electrons was relaxed without spin, and then tested for a lower magnetic state in r²SCAN, but in the hybrids only at saddles with a narrow gap. \"HSE06, relaxed\" is no single point, but has each structure converged again in HSE06. At each charge DFT relaxed starting structures about the site, and for a full shell that stayed there a learned potential proposed more. The lowest form at the site was taken, which needn't be the lowest in the cell. Where hops were searched, it then settled, step by step, into any lower minimum that it reaches with its electrons kept, either over less than 0.2 eV or, if that minimum is no hop away, by a way no higher than its lowest hop. Values are for the settled form unless they say otherwise. H was searched throughout one sphere, of radius 3.5 Å about an O, so its forms lie at different places. At +1 it's a hydroxyl. At −1 it was searched as H⁻ on metal, and separately as a hydroxyl beside two electrons that metals trap within 4.2 Å of the H, and a level takes the lower of those in each method unless it says otherwise. That second search mostly began by drawing two metals together as the O between them made way, or by making room for a lone pair on any Sn, Sb or Ge. It had no learned potential, hops or settling, so how fast its form arises is unknown, and charge 0 wasn't started from it. A formation energy has the Fermi level at the conduction edge, counts O from ½O₂ and H from ½H₂ at rest, and has Kumagai and Oba's correction for a charge's images. A level (q/q′) is the Fermi level at which those charges tie. Levels are counted from the same method's conduction edge in the perfect cell, with its atoms at rest, so a negative one is in the gap and a positive one in the band. That edge is at Γ, from a 2×2×2 mesh. Electrons that spread over more than a quarter of the atoms are the band's, and give no value. Atoms' shares and charges, lengths and harmonic wavenumbers are r²SCAN's. A free energy adds the ideal gas and three modes for each atom that comes or goes, and no other change in the film's vibrations or edges. To see whether the glass itself had relaxed, each full shell's form was undone, with any missing O put back in the best of up to 25 holes. A form one hop away wasn't, and may include such a gain. It's the end of one of the lowest few hops, and others may end lower. A metal counts as bonded to O and to H within 2.35 and 2.2 Å for Ga, 2.6 and 2.35 Å for Sn and 2.5 and 2.25 Å for Zn. A bond to O is broken or made if it passes that by 0.15 Å on both sides. Coordinates are in Å from the O, the vacant site, the H or the middle of two H.", "film's_making": "The film is modelled by 6 cubic and periodic cells of 165 atoms, with no surface and no hydrogen of their own. They're fully oxidised (Ga at +3, Sn at +4, Zn at +2), so no cation dopes them, and they have no carriers. A learned potential cooled each from a melt, at 30 K/ps from 1,900 to 700 K, at no pressure. Its cations began mixed at random, and cells so small can't show whether they would separate. r²SCAN relaxed the cells to zero pressure, though a cube keeps a shear stress, mostly of 1 to 2 GPa, and aged them: it put a vacancy (neutral, and +2) or a proton at each O, or a hydride beside each metal atom, relaxed, undid that and relaxed again, and kept forms that were over 0.04 eV lower with no O–O or metal–metal bond. A wider search can still find lower ones. A sputtered or ALD film isn't made so, and its structure may differ.", "known_errors": "A random sample of defects was repeated, across some tens of amorphous oxides of In or Sn with various other cations. At the same structures, 34 r²SCAN levels differed in VASP by 0.03 eV, and 70 formation energies by 0.05 (root mean squares; 2 and 4% of the gap). From each method's conduction edge, 136 levels lay on average 0.53 eV higher in r²SCAN than in the RPA with G₀W₀'s edge, and 0.38 higher in HSE06 (20 and 14% of G₀W₀'s gap). DD-PBE0's and HISS's differed from the RPA's by 2 and 4% of it (root mean squares), though their gaps are 19 and 23% wider. None of those was a one-electron level, or that of a hydroxyl's own search. At 16 sites in ten oxides with other cations than In, Ga and Zn, about 50% more starts were added to r²SCAN's search for a hydroxyl at −1. Fourteen kept their energy within 0.05 eV. One came out 0.09 eV higher, and one 0.74 lower, which lowers its level by about a third of r²SCAN's gap. The following tests are of the same methods in amorphous In–Ga–Zn oxides. At 34 sites r²SCAN's search was repeated with twice the effort and another seed. Of their 60 forms, 49 kept their energy within 0.05 eV. Seven came out lower, by up to 0.4 eV (about 30% of r²SCAN's gap), and four higher, by up to 0.75. Forms in five compositions were relaxed again in cells eight times as large, in r²SCAN at the lower cutoff and with no new search. Some bare vacancies then gave their electrons to the band, and fell by 0.4 to 1.5 eV (30% of r²SCAN's gap or more), so the small cell can hold forms that a film wouldn't. They were all three neutral ones whose filled level lay within 0.3 eV of the conduction edge, three of 13 from there to 0.7, and seven of nine at +1 within 0.6, but none of 13 deeper forms. With electrons kept at the defect, 39 levels moved by 0.05 eV (root mean square; 4% of that gap), and 81 formation energies by 0.06, but 20 others, in which more than five atoms move over 0.5 Å, by 0.18 (15%). Those tests were made before the hydroxyl was searched at −1. With about twice the starts its energy stayed within 0.05 eV at 17 of 24 sites, fell at six, by up to 0.3 eV (about 25% of r²SCAN's gap), and rose at one, by 0.4. A site then also starts from the whole cell's other minima, which lowered about one in eight, by a median of 0.3 eV and up to 1.2. Others may be missed by as much. In cells eight times as large, 20 forms with two electrons trapped beside one H were relaxed again too. Five of the nine whose filled level lay over r²SCAN's conduction edge or within 0.3 eV of it gave them to the band, but none of 11 deeper ones. With their electrons kept, their levels moved by 0.05 eV (root mean square; 3% of r²SCAN's gap). With the hydroxyl, 13 r²SCAN levels differed in VASP by 0.02 eV (2% of the gap), and 11 lay on average 0.57 eV over the RPA's, HSE06's 0.36 over, DD-PBE0's 0.04 under and HISS's 0.06 over (19, 12, 1 and 2% of G₀W₀'s gap). The correction for images puts its whole charge at the H, which by a model of two point charges lowers its level by about 0.02 eV.", "lab_check": "Nothing that this method gives for defects in this film has been checked against measurements. Against six measured amorphous oxides with Sn or Mg, HSE06's gaps were on average 31% too narrow, and HISS's and DD-PBE0's 12 and 15% off (root mean squares). What follows is of the same method in oxides of In, Ga and Zn alone. We found no measured thermodynamic level or formation energy of this defect in an amorphous film, so those and their trends with composition are unchecked. r²SCAN and HSE06 make H a shallow donor in crystalline ZnO, In₂O₃ and β-Ga₂O₃, as H or muonium is observed to be, while DD-PBE0 and HISS put its (+1/−1) level 0.3 eV under β-Ga₂O₃'s conduction edge. In dense amorphous InGaZnO₄ each method makes the lowest H⁺ stabler than the lowest H⁻ up to the conduction edge, in all eight cells, and in HSE06 no neutral atom was stable at any of 58 sites, as measured carriers and muons imply. A hydroxyl beside two trapped electrons, which was searched after that check, is stabler than the cell's lowest H⁺ at the edge in one of them in DD-PBE0 and HISS, and in none in r²SCAN or HSE06. With no bar set, H⁻'s filled level there (at the 50 or so sites where it stood out from the valence band) was on average 27% shallower in HSE06 than a measured state that grows with H but may be OH's, and 3 to 6% deeper in HISS and DD-PBE0. Five of hydrogen's harmonic wavenumbers in crystalline ZnO and In₂O₃ were 5.3% from measured ones in r²SCAN (root mean square, with the stretches' anharmonicity taken out), which just misses our bar of 5%. HSE06's gap of amorphous InGaZnO₄ is 21% under measured ones, and DD-PBE0's and HISS's are 8 to 9% over.", "cell": {"atoms": "Ga10 Sn20 Zn40 O95", "side_Å": 12.71, "film's_density_g/cm³": 5.86}, "site": "cell 3, site 75, an O that was chosen at random, apart from its cell's others", "cell's_gap_eV": {"r²SCAN": 1.36, "HSE06": 2.47, "DD-PBE0": 3.41, "HISS": 3.39, "HSE06, relaxed": 2.52}, "calculated_static_permittivity_in_the_correction": 13.1, "charges": [{"charge": "+1", "starting_structures": "59, of which 14 went to another place or bonding", "hydrogen_is": "a hydroxyl", "hydrogen": [{"nearest_O_Å": 0.981, "next_O_Å": 1.97, "between_those_O_Å": 2.88, "nearest_O's_metals": "Ga at 1.97 Å (5 O), Zn at 2.03 Å (4 O), Sn at 2.54 Å (6 O)", "Bader_charge_e": 0.61}], "from_the_chosen_site_Å": 2.73, "film's_change": {"furthest_move": "Zn by 0.56 Å", "move_over_0.5_Å": "1 Zn", "bonds_broken": "1 Zn–O", "bonds_made": "1 Zn–O"}, "atoms_within_3.5_Å_xyz": "H 0.00 0.00 0.00; O -0.23 0.25 -0.92; O -0.32 -0.17 1.93; O -0.19 -2.24 -0.06; Zn -1.02 2.10 -0.65; Ga 1.45 0.53 -1.89; Sn -1.52 -1.75 1.43; O 1.73 2.05 -0.71; Sn -0.59 -2.01 -2.01; Zn -0.48 1.65 2.51; O 1.31 -1.34 -2.43; O -3.01 -0.44 0.81; O -1.76 2.41 1.07; Zn 1.06 -1.08 2.95; Zn -3.14 0.01 -1.23; O 3.17 -0.06 -1.26; O 2.47 -1.84 1.64", "H's_wavenumbers_cm⁻¹": [3433, 1014, 935], "formation_energy_eV": {"r²SCAN": -0.91, "HSE06": -0.75, "DD-PBE0": -0.37, "HISS": -0.47, "HSE06, relaxed": -0.67}, "of_which_the_images'_correction_in_r²SCAN_eV": 0.11, "to_add_for_a_free_energy_eV": {"for its H, against 0.05 bar of H₂": {"100 °C": 0.45, "250 °C": 0.58}}}, {"charge": "0", "searched_without": "any start from the hydroxyl beside trapped electrons, which with one electron may be a form too, and the lowest", "starting_structures": "2, of which 2 gave electrons to the conduction band", "no_form": "r²SCAN found none here, and the hybrids weren't tried."}, {"charge": "−1", "searched_as": "H⁻ on metal", "starting_structures": "45, of which 7 went to another place or bonding, 4 gave electrons to the conduction band and 8 trapped their charge elsewhere in the film", "hydrogen_is": "H on metal", "hydrogen": [{"nearest_O_Å": 2.309, "its_metals": "Sn at 1.72 Å (5 O)", "Bader_charge_e": -0.34}], "from_the_chosen_site_Å": 2.23, "film's_change": {"furthest_move": "Zn by 0.62 Å", "move_over_0.5_Å": "2 Zn and 2 O", "bonds_broken": "4 Zn–O", "bonds_made": "2 Zn–O"}, "atoms_within_3.5_Å_xyz": "H 0.00 0.00 0.00; Sn 0.18 -0.46 1.65; O -0.72 2.16 -0.39; O 2.19 -0.61 1.21; O -0.56 -2.31 1.16; O -2.21 -0.02 1.52; O -2.40 -0.58 -1.16; Ga -2.15 -1.67 0.32; O -0.10 1.51 2.39; O 1.62 -1.43 -1.90; Zn -1.21 1.50 -2.18; Sn -1.99 2.02 1.20; Sn 3.04 -1.17 -0.52; O 2.19 2.16 -1.49", "H's_wavenumbers_cm⁻¹": [1847, 784, 702], "highest_filled_Kohn–Sham_level_with_over_8%_on_H,_where_near_or_over_the_valence_edge_eV": {"r²SCAN": -1.1, "HSE06": -2.01, "DD-PBE0": -2.92, "HISS": -2.81, "HSE06, relaxed": -2.05}, "formation_energy_eV": {"r²SCAN": 1.43, "HSE06": 1.22, "DD-PBE0": 0.79, "HISS": 0.75, "HSE06, relaxed": 1.21}, "of_which_the_images'_correction_in_r²SCAN_eV": 0.09, "a_lower_form_one_hop_away": {"hop": "from H on metal to a hydroxyl", "barrier_in_r²SCAN_eV": 0.59, "formation_energy_eV": {"r²SCAN": 0.68, "HSE06": 0.54, "DD-PBE0": 0.18, "HISS": 0.4}}, "to_add_for_a_free_energy_eV": {"for its H, against 0.05 bar of H₂": {"100 °C": 0.32}}}, {"charge": "−1", "searched_as": "a hydroxyl beside two trapped electrons", "starting_structures": "119, of which 26 went to another place or bonding, 41 trapped their charge elsewhere in the film and 20 gave electrons to the conduction band", "hydrogen_is": "a hydroxyl", "hydrogen": [{"nearest_O_Å": 0.974, "next_O_Å": 2.45, "between_those_O_Å": 3.34, "nearest_O's_metals": "Sn at 2.08 Å (5 O), Sn at 2.08 Å (6 O)", "Bader_charge_e": 0.62}], "trapped_electrons": {"of_the_highest_filled_level": "Sn with 4 O has 32% (and gains 0.90 e)"}, "from_the_chosen_site_Å": 2.73, "film's_change": {"furthest_move": "Zn by 0.87 Å", "move_over_0.5_Å": "5 Zn, 2 O and 1 Sn", "bonds_broken": "1 Ga–O, 2 Sn–O and 7 Zn–O", "bonds_made": "1 Sn–O and 5 Zn–O"}, "atoms_within_3.5_Å_xyz": "H 0.00 0.00 0.00; O 0.89 -0.24 -0.32; O -1.48 1.46 1.31; O 0.13 -1.55 2.00; Sn 1.40 -2.11 0.46; Sn 1.21 0.47 -2.25; Zn 1.19 2.24 0.61; O -0.75 0.90 -2.53; O 1.15 1.31 2.36; Zn -2.85 0.28 0.78; O 1.34 2.27 -1.39; O -2.69 -1.57 0.49; O -0.11 -3.16 -0.22; Zn -1.38 -2.64 1.38; Sn -0.65 1.18 3.17; O 0.69 -1.24 -3.14", "H's_wavenumbers_cm⁻¹": [3607, 1000, 569], "trapped_electrons'_Kohn–Sham_level_eV": {"r²SCAN": -0.33, "HSE06": -0.94, "DD-PBE0": -1.78, "HISS": -1.41, "HSE06, relaxed": -1.05}, "formation_energy_eV": {"r²SCAN": -0.12, "HSE06": -0.45, "DD-PBE0": -0.87, "HISS": -0.95, "HSE06, relaxed": -0.46}, "of_which_the_images'_correction_in_r²SCAN_eV": 0.04, "relaxed_at_+1,_in_r²SCAN_at_the_lower_cutoff": {"over_the_form_given_at_+1_eV": 0.79, "film's_furthest_atom_from_its_first_place_Å": 0.77}}], "level_(+1/−1)_from_the_conduction_edge_eV": {"r²SCAN": 0.4, "HSE06": 0.15, "DD-PBE0": -0.25, "HISS": -0.24, "HSE06, relaxed": 0.11}, "that_level_with_each_form_at_−1_eV": {"searched as H⁻ on metal": {"r²SCAN": 1.17, "HSE06": 0.99, "DD-PBE0": 0.58, "HISS": 0.61, "HSE06, relaxed": 0.94}, "searched as a hydroxyl beside two trapped electrons": {"r²SCAN": 0.4, "HSE06": 0.15, "DD-PBE0": -0.25, "HISS": -0.24, "HSE06, relaxed": 0.11}}, "that_level_with_the_lower_forms_one_hop_away_eV": {"r²SCAN": 0.4, "HSE06": 0.15, "DD-PBE0": -0.25, "HISS": -0.24, "HSE06, relaxed": 0.11}, "stable_charge_at_the_conduction_edge,_before_any_hop": {"r²SCAN": "+1", "HSE06": "+1", "DD-PBE0": "−1", "HISS": "−1", "HSE06, relaxed": "+1"}, "those_methods_agree_on_it": false, "repeats": [{"method": "r²SCAN in VASP 6.6.1, with its usual PAW potentials (Ga_d, Sn_d, Zn, O and H), at 600 eV and at the same k-point and structures. Where a filled level lies within 0.5 eV of the conduction edge, the lower of a singlet and a triplet is taken. A charged cell's PBEsol start warns of BRMIX, as it begins from neutral atoms. The gases, the alignment, the gap and the edge are VASP's own, the last two from a run at Γ alone.", "cell's_gap_eV": 1.33, "formation_energy_by_charge,_with_the_first_form_at_−1_eV": {"+1": -0.89, "−1": 1.44}, "level_(+1/−1)_with_the_first_form_at_−1,_from_the_conduction_edge_eV": 1.16}], "notes": ["In the first form at −1, a start whose charge was trapped further off, and so doesn't count as this defect's, lay 1.6 eV lower in the search.", "HSE06's relaxation of the perfect film moved an atom by 0.6 Å, so its formation energies may include a change of the film's own.", "In the second form at −1, a start whose charge was trapped further off, and so doesn't count as this defect's, lay 0.8 eV lower in the search."], "note_on_the_runs": "A run of rough relaxations has up to four, with the time of all and the steps of the longest.", "run_times": ["rough r²SCAN relaxations of a search, in our DFT code, 66 runs (165 to 166 atoms): 49 to 2,747 s each on 4 vCPUs (AMD EPYC, AMD EPYC 9755, Intel Xeon).", "relaxations with a learned potential, and not DFT, 2 runs (166 atoms): 7 s each on one shared H100.", "r²SCAN relaxation and single point, in our DFT code, 7 runs (165 to 166 atoms): 175 to 585 s each on 8 vCPUs (AMD EPYC, Intel Xeon).", "single points in HSE06, DD-PBE0, HISS, with the search for lower states, in our DFT code, 2 runs (166 atoms): 644 to 735 s each on 16 vCPUs (AMD EPYC).", "HSE06 relaxation and single point, in our DFT code, 2 runs (166 atoms): 387 to 404 s each on 16 vCPUs (AMD EPYC).", "r²SCAN force constants by finite differences, in our DFT code, 3 runs (166 atoms): 320 to 476 s each on 8 vCPUs (AMD EPYC, AMD EPYC 9755, Intel Xeon).", "the molecule H₂ in each method, in our DFT code (2 atoms): 149 s on 8 vCPUs (AMD EPYC).", "single points in HSE06, DD-PBE0, HISS, with the search for lower states, in our DFT code, 2 runs (165 to 166 atoms): 42 to 57 s each on one H100.", "HSE06 relaxation and single point, in our DFT code, 2 runs (165 to 166 atoms): 28 to 40 s each on one H100.", "single points in r²SCAN, HSE06, DD-PBE0, HISS, with the search for lower states, in our DFT code (165 atoms): 139 s on one H100.", "single points in HSE06, with the search for lower states, in our DFT code (165 atoms): 37 s on one H100."]}